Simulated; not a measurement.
{"formula": "Mg2Cd2TeSe3", "space_group": "C2", "property": "point defect", "of": {"defect": "Te on Se's site", "site": ["Se", "4c", 0.25, 0.2359, 0.2595]}, "method": {"name": "r²SCAN+rVV10 supercell at one k-point, searched from several starting structures in PBEsol, corrected for its size, and set against HSE06's band edges", "program": "VASP 6.6.1, with our DFT code for the band edges and the permittivity, and pydefect 0.10.1 for the correction", "known_error": "This sort of defect wasn't checked systematically, but donors' levels deeper than 0.1 eV were 0.4 eV from measured ones on average, and anion vacancies' 0.6 eV, and localised holes were up to 0.8 eV too deep; formation energies were 0.5 eV off for Schottky and Frenkel pairs, nearly all in halides, and a like calculation of neutral oxygen vacancies was 0.8 eV off."}, "notes": ["Charges from +2 to −2 were calculated, in a supercell of 48 atoms whose images lie 11.5 Å apart. There, at one mean-value k-point, away from Γ, VASP relaxed 18 defect structures with PBEsol, and then, with r²SCAN+rVV10, the best at each charge that the defect held. A relaxation stops, often at its first step in the second functional, once it is predicted to gain under 4 meV more in the first or 8 meV in the second, and that gain is counted. One that runs out of steps may have up to 50 meV left. The size correction (after Kumagai and Oba) uses a static permittivity of 8.2 to 8.3 by axis. Of two sites it is on the one that is lowest at a charge of 0, by 0.06 eV in PBEsol. Its other charges were started only there, and on another site its levels may differ.", "The remaining notes are on the crystal's structure and ground state.", "The gap in r²SCAN+rVV10 is typically 20 to 30% too narrow, by our tests.", "With spin–orbit coupling a gap in r²SCAN+rVV10 is usually too narrow, so it needn't be nearer the real one than the gap without."], "caution": "Some of these results are doubtful; see the notes after them.", "values": {"host_band_gap_eV": 2.38, "stable_charges": [1, 0], "transition_levels": [{"charges": "+1/0", "above_valence_band_eV": 0.11, "below_conduction_band_eV": 2.27}], "formation_energy_with_fermi_level_at_valence_band_top_eV": {"+2": 0.63, "+1": 0.14, "0": 0.25}, "formation_energy_with_fermi_level_in_mid_gap_eV": 0.25, "growth_for_these_energies": {"favours_the_defect": "most", "chemical_potentials_from_elements_at_0_K_eV": {"Te": -1.03, "Se": -1.45}, "in_equilibrium_with": ["the phases into which the crystal would decompose, in its place", "solid CdSe from the Materials Project", "solid CdTe from the Materials Project"]}, "unpaired_electrons": {"+1": 1, "0": 0}}, "structure": {"cell": {"a": 13.672, "b": 6.128, "c": 6.129, "beta": 116.44}, "sites": [["Mg", "4c", 0.132, 0, 0.3975], ["Cd", "4c", 0.128, 0.4753, 0.8691], ["Te", "2a", 0, 0.7496, 0], ["Se", "2b", 0, 0.2245, 0.5], ["Se", "4c", 0.25, 0.2359, 0.2595]], "relaxed_in": "r²SCAN+rVV10", "starting_structure": "a calculated one from the Open Quantum Materials Database"}, "ground_state": {"method": "r²SCAN+rVV10", "program": "our DFT code", "energy_above_hull_meV_per_atom": 49, "magnetic_order": "none"}, "notes_on_the_results": {"notes": ["Aligned by the mean electrostatic potential, HSE06's valence-band top lies 0.28 eV below r²SCAN+rVV10's, and its conduction-band bottom 0.14 eV above r²SCAN+rVV10's, whose gap is 1.96 eV with the supercell's settings. These values leave out spin–orbit coupling, which narrows the ground state's gap by 0.15 eV. Unless it is said below, a deep level stays put while those edges move, so its depth changes by that edge's shift.", "At the level (+1/0) the hole is localised on a single Te (one with 2 Cd and 2 Mg neighbours), though it is at the point of spreading. Its energy is taken from the orbital that it empties, in the distorted cell with that orbital filled, since r²SCAN would spread it out, and moves with the valence-band top from r²SCAN to HSE06. In our tests holes that spread this far over their neighbours came out 0.2 to 0.3 eV too deep in a cell of the usual size.", "At a charge of 0, it has 2 Mg at 2.75 Å and 2 Cd at 2.80 Å, where Se had 2 Mg at 2.57 Å and 2 Cd at 2.67 Å. At a charge of +1 the defect has the localised hole. 40% of its orbital is on one Te, with 26% in all on two more Te nearby. The first Te's 2 bonds to Mg, of 2.75 Å, lengthen by between 0.07 and 0.13 Å, and its 2 bonds to Cd, of 2.80 Å, lengthen by between 0.05 and 0.28 Å.", "At a charge of +2 it or the atoms near it can rearrange, but the best such structure that was found misses being stable by 0.49 eV where it comes nearest: it has 1 Se at 2.66 Å, 2 Mg at 2.82 to 2.88 Å and 1 Cd at 2.89 Å, where Se had 2 Mg at 2.57 Å and 2 Cd at 2.67 Å (of which 1 Cd is now 4.12 Å away), and lies 0.8 Å off the site, and one Se atom has moved 0.9 Å towards the defect's site.", "These energies put the crystal 49 meV per atom above its competing phases of other formulas, so it is taken as level with them, which narrows the chemical potentials' range or fixes them.", "These further numbers aren't settled. The distortion that traps the hole costs 0.50 eV, so that its light would peak at 1.77 eV.", "At a charge of +1 the hole is no deeper than so loose a carrier can come out too deep, so it may not be localised at all. The level (+1/0) lies so near the valence-band top that the charge +1 may not be stable. An electron that might trap itself beside it wasn't sought. Only the nearest neighbours are listed, so longer bonds may be left out."]}, "run_times": {"this_property": ["Our DFT code, r²SCAN single point, 2 runs (8 atoms): 8 s (36 k-points) and 30 s (200 k-points) on 4 vCPUs.", "Our DFT code, r²SCAN single point with band energies (8 atoms, 36 k-points, bands at 106 k-points): 9 s on 16 vCPUs (AMD EPYC).", "Our DFT code, r²SCAN single point with band energies, 2 runs (8 atoms): 8 s (75 k-points, bands at 4 k-points) and 13 s (36 k-points, bands at 5 k-points) on 4 vCPUs.", "Our DFT code, HSE06 single point (8 atoms, 48 k-points): 44 s on 16 vCPUs (AMD EPYC).", "Our DFT code, r²SCAN DFPT Γ-point phonons, permittivity and Born charges with their ground state (8 atoms, 72 k-points, 7×7×7 k-mesh for the density and further k-points of its own for the field's response): 2.6 min on 16 vCPUs (AMD EPYC).", "pydefect, finite-size charge corrections, 19 runs: 2 to 4 s each on 4 vCPUs (AMD EPYC), summing to 55 s.", "Its runs, timed or not, include those on the perfect crystal, and any on an element, but not those behind its hull of competing phases."]}}